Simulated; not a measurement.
{"formula": "Sr2ZnRhO6", "space_group": "I4/m", "property": "refractive index and optical absorption", "method": {"name": "r²SCAN by independent particles, moved to HSE06's gap, without excitons, local fields, phonons or spin–orbit coupling", "program": "dft", "known_error": "We have no test on magnets, and in our tests on 54 other crystals with direct gaps over 1.2 eV, it missed the refractive index measured below the gap by 3% on average."}, "notes": ["The onsets share the error of HSE06's gap. In our one test on a magnet of a 4d or 5d metal HSE06's gap was about 2 eV wider than the measured one, and in 44 magnetic insulators of 3d metals it missed by 0.7 eV on average.", "The remaining notes are on the crystal's structure and ground state.", "r²SCAN can choose the wrong magnetic order, or give one to a crystal that really has none."], "caution": "Some of these results are doubtful; see the notes after them.", "structure": {"cell": {"a": 5.522, "c": 8.014}, "sites": [["Sr", "4d", 0, 0.5, 0.25], ["Zn", "2a", 0, 0, 0], ["Rh", "2b", 0, 0, 0.5], ["O", "4e", 0, 0, 0.2591], ["O", "8h", 0.2153, 0.2998, 0]], "relaxed_in": "r²SCAN", "starting_structure": "a calculated one from the Open Quantum Materials Database"}, "values": {"refractive_index_at_long_wavelengths": 3.07, "electronic_permittivity": 9.42, "refractive_index_at_589_nm": 1.93, "refractive_index_at_589_nm_by_polarisation": {"across c": 1.91, "along c": 2.0}, "birefringence_at_long_wavelengths": 0.048, "birefringence_at_589_nm": 0.091, "abbe_number": null, "onset_of_direct_absorption_at_1_per_μm_eV": 1.46, "onset_above_band_gap_eV": 0.18, "onset_of_direct_absorption_at_10_per_μm_eV": 1.54, "direct_absorption_at_589_nm_per_μm": 45, "efficiency_of_an_ideal_solar_cell_0.5_μm_thick_by_direct_absorption_percent": 28.7}, "ground_state": {"method": "r²SCAN", "program": "dft", "energy_above_hull_meV_per_atom": 0, "magnetic_order": "antiferromagnetic"}, "notes_on_the_results": {"notes": ["Every transition is moved up by 0.71 eV, which makes the least direct gap 1.27 eV, as in HSE06. That is also its band gap.", "The transition across r²SCAN's least direct gap is forbidden or nearly so: its Kane energy 2|p|²/m is under 0.01 eV. The first transition at that point whose mean Kane energy is 1 eV or more lies 0.58 eV higher.", "Some polarisation reaches 1 per μm at 1.43 eV, and at 1.52 eV all of them do, a spread of 0.09 eV. By axis, it is first reached at 1.43 eV across c and 1.52 eV along c.", "Up to 8 eV, the mean ε₂, smoothed by 0.1 eV, has peaks of 19 at 1.9 eV, 8.2 at 4.3 eV and 8.0 at 4.8 eV.", "Light of 589 nm lies above the direct gap, so the index there is the real part of a complex one, which we haven't tested and which can change fast with the wavelength. The mean index doesn't rise from 656 nm to 486, where it is 3.57 and 2.22, so it has no Abbe number.", "Sunlight (AM1.5G) offers 36.6 mA/cm² above the band gap of 1.27 eV, of which a film 500 nm thick on a mirror, with no reflection at its front, absorbs 32.0. With only the radiative loss of a perfect absorber with that gap, a film's efficiency would be 28.7%. That is as uncertain as the absorption near the edge.", "The shift exceeds the gap that it corrects, so the strength of the absorption near the edge is uncertain. Where that absorption is strong, the index is uncertain too, even at long wavelengths. In a magnet one shift for all transitions is crude, and those within an ion's own shell, which colour many such crystals, are missing.", "HSE06 can hold up moments and open a false gap in a compound of a 4d or 5d metal that is really a metal, as many ruthenates and molybdates are.", "The remaining notes are on the crystal's structure and ground state.", "The crystal's relaxation began in space group P-1 with 10 atoms in the primitive cell, and ended within 0.03 Å of the higher symmetry of space group I4/m.", "Without a U, the gap in r²SCAN of a compound with moments on an open d shell can be several times too narrow.", "The ground state leaves out spin–orbit coupling, which is strong on Rh, and can change or remove the moments, and with them the order and any gap."]}, "run_times": {"this_property": ["HSE06 single point with band energies (20 atoms, 32 k-points, bands at 2 k-points, spin-polarised): 81 s on 16 vCPUs (Intel Xeon).", "r²SCAN single point with independent-particle optics (20 atoms, 150 k-points, 75-point k-mesh for the optics, 171 bands, k·p interpolation between the k-points, spin-polarised): 56 s on 16 vCPUs (Intel Xeon).", "r²SCAN single point with independent-particle optics (20 atoms, 150 k-points, 1 k-point for the optics, 56 empty bands, spin-polarised): 68 s on 16 vCPUs (Intel Xeon).", "Together these used 55 vCPU-minutes."]}}